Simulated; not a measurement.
{"formula": "Nd2Co15Ga2", "space_group": "R-3m", "property": "magnetic moments under pressure", "method": {"name": "r²SCAN, from cells of slightly less and more volume with the shape and atoms relaxed, at 0 K", "program": "our DFT code", "known_error": "In our tests of r²SCAN on three strongly magnetic metals, the net moment's fall with pressure was within 12% of the measured one in two of them, but three times too small in YFe₂, and in 29 crystals whose d ln m/d ln V was 1 or more, another meta-GGA found no magnetic order in half, and typically differed by a factor of two in the rest; none of those tests used our PAW files with 4f in the core."}, "notes": ["The remaining notes are on the crystal's structure and ground state.", "Nd is calculated as trivalent, with its 4f electrons held in the core, so their moment and levels are left out. Its PAW file is pslibrary's, regenerated with an added f projector that was set by agreement with VASP.", "r²SCAN puts the magnetic metals Cr, Fe and Co too low in energy beside many of their compounds, so one that has been made can seem unstable, most of all where that element is among its competing phases.", "r²SCAN can give a metal moments that are too large, or that the real one lacks, and can choose the wrong order."], "structure": {"cell": {"a": 8.408, "c": 12.302}, "sites": [["Nd", "6c", 0, 0, 0.3516], ["Co", "9d", 0.5, 0, 0.5], ["Co", "18f", 0.2833, 0, 0], ["Co", "18h", 0.1671, 0.8329, 0.1825], ["Ga", "6c", 0, 0, 0.1045]], "relaxed_in": "r²SCAN", "starting_structure": "a calculated one from the Materials Project"}, "values": {"log_moment_slope_with_log_volume": 0.68, "hydrostatic_bulk_modulus_GPa": 152}, "ground_state": {"method": "r²SCAN", "program": "our DFT code", "energy_above_hull_meV_per_atom": 105, "magnetic_order_without_4f_moments": "ferromagnetic"}, "notes_on_the_results": {"notes": ["With 2% less and more volume (steps of 0.02 in ln V), and the shape and atoms relaxed, in the same magnetic order, the pressure changes by +3.19 and −2.89 GPa, which is a bulk modulus of 152 GPa. Each 1% of volume changes a by 0.33% and c by 0.34%.", "The integral of the spin density's size, which is 1.62 μB per atom, changes by −1.37% when squeezed and by +1.35% when stretched, so d ln m/d ln V is 0.68. The net moment changes by −0.248 and +0.255 μB per formula unit."]}, "run_times": {"this_property": ["Our DFT code, r²SCAN relaxation in a fixed cell, 5 runs (19 atoms, 400 k-points, spin-polarised): from 40 s to 1.8 min (both of those: 2 steps) on 16 vCPUs, summing to 5.2 min."]}}